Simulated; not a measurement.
{"formula": "La10Sn3Ge3", "space_group": "P-62m", "property": "Bader charges", "method": {"name": "r²SCAN, with Bader's analysis of an all-electron density by linearised augmented plane waves (LAPW), on the structure that was relaxed by PAW", "program": "The DFT code, after a first analysis in the DFT code", "known_error": "LAPW is used since a first analysis by PAW showed a very flat density between the atoms. There a small change of the density can create, remove or multiply the electrons outside the atoms, and the DFT code warns that even a small error or strain can change an atom's charge by over 1 e. We give no figure for LAPW's own error, and these values are for one functional, one volume and one k-mesh, and for its default basis. A larger basis can still change or remove a faint maximum."}, "notes": ["Sites are numbered by element in the order of the structure's list, and are given only where an element's atoms differ by 0.05 e or more.", "A Bader charge is not an oxidation state: in a salt it's usually smaller, and in an alloy it also counts how the atoms share the space.", "Our own script averages the atoms' charges, and gives any maximum of the density on a bond between two like atoms of a non-metal or metalloid to those atoms.", "Electrons between the atoms, as in an electride, count as an atom's unless the density has a maximum there.", "The values leave out spin–orbit coupling.", "The remaining notes are on the crystal's structure and ground state.", "r²SCAN can give a metal moments that are too large, or that the real one lacks, and can choose the wrong order."], "caution": "The crystal's structure or ground state is in some doubt; see the notes after the results.", "structure": {"cell": {"a": 9.38, "c": 6.824}, "sites": [["La", "3f", 0.2641, 0, 0], ["La", "3g", 0.7413, 0, 0.5], ["La", "4h", "1/3", "2/3", 0.2739], ["Sn", "3f", 0.6145, 0, 0], ["Ge", "3g", 0.3785, 0, 0.5]], "relaxed_in": "r²SCAN", "starting_structure": "a calculated one from the Alexandria database"}, "values": {"mean_charges_e": {"La": 1.15, "Sn": -1.92, "Ge": -1.93}, "charges_of_unlike_sites_e": {"La1": 1.22, "La2": 1.13, "La3": 1.12}, "mean_basin_volumes_Å3": {"La": 28.3, "Sn": 42.3, "Ge": 36.8}}, "ground_state": {"method": "r²SCAN", "program": "dft", "energy_above_hull_meV_per_atom": 54, "magnetic_order": "ferromagnetic", "kind_of_order_is_decided_in_this_method": false}, "notes_on_the_results": {"notes": ["LAPW finds no maxima of the density that belong to no atom, but a small change of the density could create some.", "A run by PAW on the same build, with a cutoff of 700 eV, has no electrons outside the atoms, and the same charges within 0.01 e.", "The LAPW run was spin-polarised, and its cell of 16 atoms ended with an absolute magnetisation of 5.35 μB, for the first analysis's 5.33.", "The remaining notes are on the crystal's structure and ground state.", "The magnetic order is undecided, since the lowest states are too close to rank with confidence."]}, "run_times": {"this_property": ["r²SCAN single point with Bader charges (16 atoms, 288 k-points, spin-polarised): 3.2 min on 16 vCPUs (Intel Xeon).", "r²SCAN all-electron LAPW single point with Bader charges (16 atoms, 288 k-points, spin-polarised): 14 min on 16 vCPUs (Intel Xeon).", "r²SCAN single point with Bader charges (16 atoms, 288 k-points, spin-polarised, 700 eV cutoff): 2.8 min on 16 vCPUs (Intel Xeon).", "Together these used 5.2 vCPU-hours."]}}